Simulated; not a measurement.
{"material": "amorphous Nb₀.₇Y₀.₃O₁.₃₄N₀.₅₇ on Si", "family": "amorphous insulators on silicon, germanium and other cubic channels", "design": {"channel": "Si", "host": "Nb", "guest": "Y", "share": 0.3, "nitrogen": 0.3}, "what": "one cell of amorphous Nb₀.₇Y₀.₃O₁.₃₄N₀.₅₇", "formula": "Nb23Y10N19O44", "method": "Quenched from the melt with the learned potential PET-MAD, which also gave the vibrations, and relaxed with its cell in r²SCAN (our DFT code). The gap with vibrations is from one snapshot, so its difference from the gap at rest is noisy. A gap is at Γ. It passes over one filled level for every 20 anions, and up to as many empty ones that are spread over fewer than ten atoms. The optical permittivity is from r²SCAN in VASP.", "check_against_measurements": {"summary": "This method failed its check, against internal photoemission from one group on 12 channels and photoemission from seven groups on silicon. Between channels, a change in the insulator's conduction edge over the channel's valence edge was 0.68 eV off (root mean square), where 0.5 was allowed and predicting no change gives 0.70. A change of insulator was 0.69 eV off for electrons, against 0.64, and 0.87 for holes, against 0.92. Without silica, both were about twice as far off as predicting no change. Against internal photoemission, the conduction edges of insulators other than silica lay 0.5 eV too low on silicon, on average, and 0.5 eV too high on germanium. Barriers for holes were 0.7 eV too high on average, and Al₂O₃'s and HfO₂'s on silicon 0.9 to 2.3 eV too high. Nine of the alloy channels weren't compared, SiGe among them. The channel's gap, which the barrier for electrons subtracts, is unchecked, as are the density, the permittivity and the bonds.", "properties": {}}, "caveats": ["By our own rule, a cell is partly crystallised if its cations' strongest Bragg peak is over half a perfect crystal's. Glassy ones have 0.15 to 0.4 of it, and some lie between.", "The hybrid's gaps of these glasses can miss those of real films by about 2 eV either way. Silica's is 9.9 eV against a measured 8.9 (Afanas'ev and Stesmans, 2000)."], "quench_ps": 13.8, "partly_crystallised": false, "gap_ev": {"r2scan": 2.859, "hse06": 3.553, "dielectric_dependent_pbe0": 3.972, "dielectric_dependent_pbe0_with_vibrations": 3.783}, "cations": {"Nb": {"anions_around": 5.13, "median_bond_angstrom": 1.961}, "Y": {"anions_around": 6.5, "median_bond_angstrom": 2.331}}, "largest_force_left_ev_angstrom": 0.043, "structure_from_learned_potential": {"lattice_angstrom": [[11.382, 0.0, 0.0], [0.0, 11.382, 0.0], [0.0, 0.0, 11.382]], "sites_fractional": [["Nb", 0.359, 0.0721, 0.6071], ["O", 0.7494, 0.569, 0.6949], ["Nb", 0.9405, 0.5478, 0.7257], ["O", 0.2813, 0.2484, 0.0248], ["O", 0.6036, 0.4498, 0.5316], ["O", 0.472, 0.619, 0.1023], ["Nb", 0.5393, 0.4677, 0.0977], ["Nb", 0.4121, 0.2399, 0.1519], ["Nb", 0.8439, 0.2231, 0.314], ["Nb", 0.1307, 0.3583, 0.0301], ["Nb", 0.6387, 0.6027, 0.5789], ["Y", 0.122, 0.3276, 0.6758], ["Y", 0.4875, 0.7159, 0.9325], ["O", 0.4613, 0.938, 0.6251], ["O", 0.1514, 0.6325, 0.3089], ["O", 0.2532, 0.1847, 0.2604], ["O", 0.087, 0.4381, 0.4665], ["O", 0.487, 0.1474, 0.2567], ["Nb", 0.2122, 0.0769, 0.0346], ["O", 0.2341, 0.1676, 0.6898], ["O", 0.0115, 0.1717, 0.6928], ["N", 0.6846, 0.689, 0.8938], ["O", 0.1061, 0.5264, 0.7455], ["O", 0.6222, 0.5295, 0.2514], ["Y", 0.4873, 0.2987, 0.8377], ["N", 0.4285, 0.3937, 0.2135], ["Nb", 0.1202, 0.9004, 0.497], ["O", 0.0075, 0.7912, 0.4216], ["O", 0.5206, 0.2965, 0.0333], ["Y", 0.5976, 0.0195, 0.7377], ["O", 0.9468, 0.6266, 0.5795], ["N", 0.7511, 0.8797, 0.7089], ["O", 0.3613, 0.1011, 0.4549], ["N", 0.0187, 0.2384, 0.3285], ["O", 0.8548, 0.1896, 0.9541], ["Nb", 0.5308, 0.9921, 0.0101], ["O", 0.757, 0.1187, 0.6363], ["O", 0.0829, 0.1831, 0.0897], ["N", 0.5184, 0.5004, 0.9142], ["O", 0.4774, 0.1663, 0.6868], ["Y", 0.8033, 0.4778, 0.2436], ["O", 0.1947, 0.6622, 0.5387], ["O", 0.5867, 0.1135, 0.9015], ["N", 0.8974, 0.0438, 0.2177], ["Nb", 0.8397, 0.7545, 0.3819], ["N", 0.7667, 0.8075, 0.2498], ["N", 0.2258, 0.9488, 0.6422], ["Nb", 0.0679, 0.5978, 0.4546], ["O", 0.6942, 0.688, 0.4494], ["O", 0.7231, 0.1161, 0.376], ["Y", 0.5592, 0.7275, 0.2397], ["N", 0.7143, 0.4629, 0.0393], ["O", 0.6555, 0.3634, 0.7708], ["N", 0.8409, 0.9196, 0.9621], ["O", 0.3256, 0.4043, 0.7558], ["N", 0.3256, 0.6773, 0.8106], ["N", 0.2795, 0.8511, 0.4336], ["Nb", 0.8503, 0.3521, 0.0029], ["N", 0.9987, 0.9397, 0.6404], ["O", 0.9089, 0.6023, 0.3453], ["O", 0.5068, 0.9023, 0.8666], ["N", 0.3854, 0.0485, 0.0662], ["Nb", 0.8285, 0.055, 0.0547], ["N", 0.9775, 0.417, 0.0786], ["Nb", 0.7019, 0.9775, 0.2842], ["Nb", 0.2576, 0.5331, 0.8324], ["Y", 0.357, 0.9945, 0.2894], ["N", 0.675, 0.033, 0.1234], ["Nb", 0.1081, 0.0461, 0.7303], ["O", 0.5562, 0.9161, 0.3206], ["N", 0.1736, 0.98, 0.1599], ["Nb", 0.0609, 0.0821, 0.2477], ["O", 0.8595, 0.4597, 0.8625], ["Nb", 0.8394, 0.9745, 0.6065], ["Nb", 0.8055, 0.7969, 0.8523], ["O", 0.3628, 0.7952, 0.2222], ["O", 0.4296, 0.6291, 0.3901], ["Nb", 0.1766, 0.3168, 0.3365], ["N", 0.8019, 0.2866, 0.1731], ["O", 0.1785, 0.4056, 0.2077], ["O", 0.8004, 0.3541, 0.4102], ["O", 0.9273, 0.3957, 0.6536], ["O", 0.513, 0.6739, 0.6408], ["O", 0.1441, 0.018, 0.8922], ["Y", 0.758, 0.3168, 0.6117], ["O", 0.297, 0.3572, 0.4467], ["O", 0.5498, 0.8372, 0.0773], ["O", 0.2257, 0.4985, 0.9913], ["Nb", 0.6797, 0.5148, 0.8728], ["Y", 0.3443, 0.7785, 0.6358], ["Nb", 0.2931, 0.7149, 0.342], ["O", 0.8026, 0.9136, 0.4552], ["O", 0.9317, 0.6938, 0.8204], ["O", 0.1013, 0.3266, 0.8755], ["N", 0.1038, 0.0276, 0.4065], ["Y", 0.4589, 0.4379, 0.3959]]}, "structure_after_r2scan": {"lattice_angstrom": [[11.35, -0.098, -0.192], [-0.098, 11.418, 0.122], [-0.192, 0.122, 11.462]], "sites_fractional": [["Nb", 0.3573, 0.0752, 0.6055], ["O", 0.7489, 0.5774, 0.6965], ["Nb", 0.9386, 0.5532, 0.7323], ["O", 0.2799, 0.2465, 0.0257], ["O", 0.6061, 0.4489, 0.5324], ["O", 0.4734, 0.6174, 0.1004], ["Nb", 0.5387, 0.467, 0.0935], ["Nb", 0.416, 0.2358, 0.147], ["Nb", 0.8476, 0.2241, 0.3157], ["Nb", 0.1344, 0.3574, 0.0282], ["Nb", 0.6354, 0.6037, 0.5793], ["Y", 0.1139, 0.3313, 0.6767], ["Y", 0.4881, 0.7179, 0.9333], ["O", 0.4602, 0.9433, 0.628], ["O", 0.1486, 0.6256, 0.3171], ["O", 0.255, 0.1829, 0.2575], ["O", 0.0918, 0.4303, 0.4792], ["O", 0.4876, 0.1424, 0.256], ["Nb", 0.2085, 0.0749, 0.0308], ["O", 0.2283, 0.1707, 0.6759], ["O", 0.0049, 0.17, 0.6872], ["N", 0.6841, 0.694, 0.8899], ["O", 0.1043, 0.5294, 0.7513], ["O", 0.618, 0.5246, 0.2562], ["Y", 0.4877, 0.3001, 0.8354], ["N", 0.4302, 0.3892, 0.2045], ["Nb", 0.1216, 0.9014, 0.4959], ["O", 0.0112, 0.7872, 0.4258], ["O", 0.5225, 0.2969, 0.0302], ["Y", 0.5997, 0.0232, 0.7409], ["O", 0.9505, 0.6229, 0.5818], ["N", 0.7541, 0.8874, 0.7073], ["O", 0.3655, 0.0998, 0.4535], ["N", 0.0229, 0.2346, 0.3266], ["O", 0.847, 0.1959, 0.9597], ["Nb", 0.5272, 0.991, 0.0093], ["O", 0.7502, 0.1231, 0.6326], ["O", 0.0827, 0.1816, 0.0836], ["N", 0.517, 0.5022, 0.9125], ["O", 0.4748, 0.1692, 0.6891], ["Y", 0.7984, 0.4795, 0.2481], ["O", 0.2016, 0.653, 0.5425], ["O", 0.5875, 0.1141, 0.9036], ["N", 0.898, 0.0454, 0.2115], ["Nb", 0.8429, 0.752, 0.3843], ["N", 0.7651, 0.805, 0.2516], ["N", 0.2265, 0.9496, 0.6422], ["Nb", 0.0703, 0.5897, 0.4621], ["O", 0.6967, 0.6866, 0.4523], ["O", 0.734, 0.1087, 0.3745], ["Y", 0.5528, 0.7249, 0.242], ["N", 0.7145, 0.4717, 0.0436], ["O", 0.6546, 0.3702, 0.7731], ["N", 0.834, 0.9237, 0.9599], ["O", 0.3233, 0.4024, 0.7574], ["N", 0.3267, 0.6758, 0.8112], ["N", 0.2807, 0.8459, 0.4385], ["Nb", 0.8487, 0.3562, 0.0089], ["N", 0.9975, 0.9427, 0.6306], ["O", 0.9082, 0.5996, 0.3516], ["O", 0.5035, 0.9038, 0.8666], ["N", 0.3831, 0.0498, 0.0607], ["Nb", 0.8211, 0.0561, 0.0536], ["N", 0.9843, 0.4164, 0.0746], ["Nb", 0.703, 0.9713, 0.2846], ["Nb", 0.2604, 0.5302, 0.8333], ["Y", 0.3554, 0.9908, 0.2914], ["N", 0.6713, 0.03, 0.1242], ["Nb", 0.1083, 0.0481, 0.7225], ["O", 0.5564, 0.9128, 0.3212], ["N", 0.1698, 0.9799, 0.157], ["Nb", 0.0629, 0.084, 0.2415], ["O", 0.8566, 0.4669, 0.869], ["Nb", 0.8364, 0.9822, 0.6015], ["Nb", 0.8068, 0.8009, 0.8503], ["O", 0.3572, 0.7924, 0.228], ["O", 0.4329, 0.6265, 0.3887], ["Nb", 0.1853, 0.3125, 0.334], ["N", 0.8003, 0.2927, 0.1766], ["O", 0.182, 0.4047, 0.2077], ["O", 0.8048, 0.3493, 0.4128], ["O", 0.9213, 0.3991, 0.665], ["O", 0.512, 0.6746, 0.6384], ["O", 0.1407, 0.0187, 0.8855], ["Y", 0.7544, 0.3194, 0.6147], ["O", 0.3077, 0.3593, 0.4385], ["O", 0.5408, 0.8369, 0.0802], ["O", 0.2344, 0.4949, 0.9921], ["Nb", 0.6785, 0.5203, 0.875], ["Y", 0.3457, 0.78, 0.6405], ["Nb", 0.2912, 0.711, 0.3494], ["O", 0.8031, 0.9074, 0.4553], ["O", 0.9321, 0.6994, 0.8201], ["O", 0.1019, 0.3278, 0.8745], ["N", 0.1105, 0.0237, 0.3974], ["Y", 0.47, 0.4383, 0.3853]]}, "run_times": ["r²SCAN and HSE06 on the channel's crystal in our DFT code (8 atoms): 26 s on 16 vCPUs (Intel Xeon).", "melt, quench and vibrations of the glass with PET-MAD, 6 runs (96 atoms): 1,464 to 1,773 s each on 4 vCPUs (AMD EPYC, Intel Xeon).", "r²SCAN relaxation of the glass in our DFT code, 6 runs (96 atoms): 224 to 1,170 s each on 16 vCPUs (AMD EPYC, Intel Xeon).", "levels of the glass in our DFT code, once with HSE06 and twice with dielectric-dependent PBE0, 6 runs (96 atoms): 189 to 603 s each on 16 vCPUs (AMD EPYC, Intel Xeon).", "melt and quench of the insulator on the channel with PET-MAD, 10 runs (218 atoms): 532 to 1,165 s each on 16 vCPUs (AMD EPYC, Intel Xeon).", "r²SCAN relaxation of the stack in our DFT code, 10 runs (218 atoms): 126 to 429 s each on 16 vCPUs (AMD EPYC, Intel Xeon)."]}